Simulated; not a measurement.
{"formula": "FrRb5F6", "space_group": "C2/m", "property": "spin–orbit splittings at the band edges", "method": {"name": "r²SCAN with spin–orbit coupling", "program": "dft", "known_error": "In our tests on 11 semiconductors with no atom heavier than tellurium, r²SCAN's split-off energies were typically 5% under the measured ones (in Carrier and Wei, arXiv:cond-mat/0403409), while its gaps are usually too narrow, and its spin splittings have had only one test against measurement (Sakano et al., arXiv:1205.3005)."}, "notes": ["The bands, and so the gap, were made self-consistent with spin–orbit coupling, with no atom moved.", "The crystal has an inversion, which with time reversal keeps every level twofold, so no band's spins are split.", "Coordinates of k are in the reciprocal axes of the conventional cell.", "The remaining notes are on the crystal's structure and ground state.", "Nearly all the compounds of Fr from which the hull is built are copies of like elements' compounds, so a missing competing phase is likelier than usual.", "The gap of a halide in r²SCAN is typically 25 to 35% too narrow, by our tests.", "With spin–orbit coupling a gap in r²SCAN is usually too narrow, so it needn't be nearer the real one than the gap without."], "structure": {"cell": {"a": 7.024, "b": 12.157, "c": 7.016, "beta": 109.51}, "sites": [["Fr", "2a", 0, 0, 0], ["Rb", "2d", 0, 0.5, 0.5], ["Rb", "4g", 0, 0.3331, 0], ["Rb", "4h", 0, 0.1653, 0.5], ["F", "4i", 0.2633, 0, 0.7422], ["F", "8j", 0.2392, 0.3252, 0.7426]], "relaxed_in": "r²SCAN", "starting_structure": "a guess, made by putting other elements into another crystal's structure, with its cell estimated from like compounds, by learned potentials and a fit to DFT's volumes"}, "values": {"r²SCAN_gap_without_the_coupling_eV": 6.0, "r²SCAN_gap_with_the_coupling_eV": 5.86, "valence_top_at": "near k = (0.29, 0, 0.29)", "conduction_bottom_at": "Γ", "valence_spin_splitting_meV": 0, "valence_spin_splitting_coefficient_α_eV_Å": 0, "conduction_spin_splitting_meV": 0, "conduction_spin_splitting_coefficient_α_eV_Å": 0}, "ground_state": {"method": "r²SCAN", "program": "dft", "energy_above_hull_meV_per_atom": 9, "magnetic_order": "none"}, "notes_on_the_results": {"notes": ["Without the coupling, the valence edge at the zone-boundary point k = (0, 1, 0) has three levels within 67 meV. With it, the second pair of levels there lies 35 meV lower than the first, and the third 382 meV lower. The closest fit to one threefold level has a split-off energy of 361 meV. That doesn't count as a value, since without the coupling another level lies only 239 meV beyond them, and may be among those pairs.", "Without the coupling, the conduction edge isn't a threefold level that lies clear of the other bands, so it gets no split-off energy."]}, "run_times": {"this_property": ["r²SCAN+SOC single point with band energies (12 atoms, 36 k-points, with a search for the band edges over many further k-points): 6.7 min on 16 vCPUs (Intel Xeon)."]}}